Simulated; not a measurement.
{"formula": "CsOH·3H2O", "space_group": "P2_1/c", "property": "point defect", "of": {"defect": "interstitial Cs"}, "method": {"name": "DD-RSH-CAM supercell at one k-point, with the atoms held where r²SCAN+rVV10 left them after a search in PBEsol, and corrected for its size", "program": "VASP 6.6.1, with our DFT code for the band gap and the permittivities, and pydefect 0.10.1 for the correction"}, "notes": ["Charges from +1 to −1 were calculated, in a supercell of 96 atoms whose images lie 10.4 Å apart. There, at one mean-value k-point, away from Γ, VASP relaxed six defect structures with PBEsol, and then, with r²SCAN+rVV10, the best at each charge that the defect held. A relaxation stops, often at its first step in the second functional, once it is predicted to gain under 4 meV more in the first or 8 meV in the second, and that gain is counted. One that runs out of steps may have up to 50 meV left. The size correction (after Kumagai and Oba) uses a static permittivity of 6.7 to 7.7 by axis.", "Only its likeliest places were calculated, so a lower one may have been missed. Only the nearest neighbours are listed, so longer bonds may be left out.", "The remaining notes are on the crystal's structure and ground state.", "The gap in r²SCAN+rVV10 is typically 20 to 30% too narrow, by our tests."], "caution": "Some of these results are doubtful; see the notes after them.", "values": {"host_band_gap_eV": 9.53, "stable_charges": [1, 0], "transition_levels": [{"charges": "+1/0", "above_valence_band_eV": 9.41, "below_conduction_band_eV": 0.12, "kind": "shallow donor"}]}, "structure": {"cell": {"a": 8.597, "b": 5.923, "c": 12.125, "beta": 127.78}, "sites": [["Cs", "4e", 0.1822, 0.1578, 0.2428], ["O", "4e", 0.002, 0.7067, 0.0973], ["O", "4e", 0.2696, 0.6281, 0.4361], ["O", "4e", 0.3042, 0.5345, 0.111], ["O", "4e", 0.4957, 0.1831, 0.1369], ["H", "4e", 0.1129, 0.1207, 0.4807], ["H", "4e", 0.1152, 0.6448, 0.1048], ["H", "4e", 0.3013, 0.6491, 0.0518], ["H", "4e", 0.3419, 0.5129, 0.5102], ["H", "4e", 0.3532, 0.6577, 0.4073], ["H", "4e", 0.4294, 0.6295, 0.263], ["H", "4e", 0.4235, 0.1724, 0.6268]], "relaxed_in": "r²SCAN+rVV10", "starting_structure": "a measured one from the Crystallography Open Database"}, "ground_state": {"method": "r²SCAN+rVV10", "program": "our DFT code", "energy_above_hull_meV_per_atom": 0, "magnetic_order": "none"}, "notes_on_the_results": {"notes": ["VASP then ran DD-RSH-CAM on two of the defect's structures and on the perfect cell, with the atoms held. Those are the states that were stable in r²SCAN or might become so, and the hybrid hasn't tested any other charge. The valence-band top is the perfect cell's highest level, moved by r²SCAN's step from its k-point to the true top, and the gap of 9.5 eV is DD-RSH-CAM's by our DFT code. DD-RSH-CAM's share of exact exchange falls from 100% at short range to 43% at long range, which is the inverse of the crystal's electronic permittivity, and is half way between at 0.4 Å.", "As the Fermi level rises through the gap, the defect's charge goes from +1 to 0. (+1/0) is shallow: no deeper state of its electron was found, and a hydrogen-like model with a calculated band mass of 0.46 free-electron masses binds it by roughly 0.12 eV. No negative state was found to be stable in the gap.", "Counting from the valence-band top, the study from r²SCAN+rVV10's energies, in HSE06's gap of 6.5 eV, has (+1/0) shallow, about 0.12 eV from the conduction-band bottom by a hydrogen-like model.", "At a charge of +1, it has 12 H at 2.72 to 3.65 Å, 5 O at 2.88 to 3.24 Å and 2 Cs at 3.41 to 3.70 Å, and one O atom has moved 1.4 Å away from it.", "In DD-RSH-CAM some of the charge is in a band at a charge of 0, so that state is left out.", "At a charge of +1, DD-RSH-CAM leaves a force of 0.9 eV/Å, net of any in the perfect cell, on an atom, so that state might gain up to some tenths of an eV by relaxing.", "These further numbers aren't settled. A state at a charge of 0 isn't counted, since some of the charge is in a band. If it is counted, then by DD-RSH-CAM's own states, at +1 and 0, (+1/0) lies 0.26 eV below the conduction-band bottom. The energy of so spread an electron depends on the cell. At its one k-point, the perfect crystal's lowest empty level lies 0.58 eV above the conduction-band bottom, and the electron gains up to 0.76 eV by exchange with itself.", "A shallow level's depth isn't the hybrid's own, since the model takes its mass and permittivity from the study in r²SCAN. In our tests on nine oxides of Zn, Cd or main-group metals, DD-RSH-CAM's gap was always wider than the measured one, by 0.7 eV on average. So this gap may be too wide, and levels may lie nearer one edge or both than is given.", "The remaining notes are on the crystal's structure and ground state.", "Its volume ends 6% smaller than in the measured structure from which it began. The calculation leaves out thermal and zero-point expansion."], "on_the_method": {"known_error": "This sort of defect wasn't checked systematically, but donors' levels deeper than 0.1 eV were 0.4 eV from measured ones on average, and anion vacancies' 0.2 eV."}}, "run_times": {"this_property": ["Our DFT code, r²SCAN DFPT permittivity and Born charges with their ground state (48 atoms, 24 k-points, further k-points of its own for the field's response): 58 s on 16 vCPUs (Intel Xeon).", "Our DFT code, RPA@r²SCAN dielectric matrix at one q-point with its ground state (48 atoms, 2 k-points, 2,036 empty bands, 150 eV screening cutoff): 73 s on 16 vCPUs (AMD EPYC).", "Our DFT code, DD-RSH-CAM single point (48 atoms, 12 k-points): 74 s on 16 vCPUs (AMD EPYC).", "Our DFT code, DD-RSH-CAM's screened stand-in single point with band energies (48 atoms, 12 k-points, bands at 2 k-points): 1.7 min on 16 vCPUs (AMD EPYC).", "Our DFT code, r²SCAN single point, 2 runs (48 atoms): 7 s (24 k-points) and 13 s (80 k-points) on 16 vCPUs (AMD EPYC).", "Our DFT code, r²SCAN single point with band energies, 2 runs (48 atoms, 24 k-points): 8 s (bands at 21 k-points) and 16 s (bands at 72 k-points) on 16 vCPUs (AMD EPYC).", "Our DFT code, HSE06 single point with band energies (48 atoms, 12 k-points, bands at 2 k-points): 1.9 min on 16 vCPUs (AMD EPYC).", "Our DFT code, r²SCAN single point with band energies (48 atoms, 48 k-points, bands at 4 k-points): 9 s on 16 vCPUs (AMD EPYC).", "Our DFT code, r²SCAN DFPT Γ-point phonons, permittivity and Born charges with their ground state (48 atoms, 24 k-points, further k-points of its own for the field's response): 74 s on 16 vCPUs (AMD EPYC).", "pydefect, finite-size charge corrections, 7 runs: 2 to 3 s each on 4 vCPUs, summing to 18 s.", "Its runs, timed or not, include those on the perfect crystal, and the semilocal search for the defect's structures."]}}